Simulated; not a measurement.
{"formula": "Ba3WN3", "space_group": "P6_3/m", "property": "Bader charges", "method": {"name": "r²SCAN+rVV10, with Bader's analysis of the density", "program": "our DFT code", "known_error": "In our tests on over 100 crystals, our DFT code's and VASP's mean charges of an element differed by 0.01 e in the median, and by about 0.3 e at most, in perchlorates, where our DFT code's match a calculation with all the electrons."}, "notes": ["A Bader charge is not an oxidation state: in a salt it's usually smaller, and in an alloy it also counts how the atoms share the space.", "Our own script averages the atoms' charges, and gives any maximum of the density on a bond between two like atoms of a non-metal or metalloid to those atoms.", "Electrons between the atoms, as in an electride, count as an atom's unless the density has a maximum there.", "The values leave out spin–orbit coupling."], "caution": "The crystal's structure or ground state is in some doubt; see the notes after the results.", "structure": {"cell": {"a": 8.338, "c": 5.598}, "sites": [["Ba", "6h", 0.356, 0.0947, 0.25], ["W", "2c", "1/3", "2/3", 0.25], ["N", "6h", 0.1229, 0.6882, 0.25]], "relaxed_in": "r²SCAN+rVV10", "starting_structure": "a calculated one from the Materials Project"}, "values": {"mean_charges_e": {"Ba": 1.26, "W": 1.33, "N": -1.64}, "mean_basin_volumes_Å3": {"Ba": 29.1, "W": 21.3, "N": 18.4}, "electrons_outside_the_atoms_per_formula_unit": 0.2}, "ground_state": {"method": "r²SCAN+rVV10", "program": "our DFT code", "energy_above_hull_meV_per_atom": 31, "magnetic_order": "none"}, "notes_on_the_results": {"notes": ["The density has maxima away from the nuclei, whose 0.20 electrons per formula unit belong to no atom.", "The basins leave out 3% of the cell, where the density is under 0.001 electrons per bohr³ or belongs to no atom.", "The remaining notes are on the crystal's structure and ground state.", "The ground state's bands, in r²SCAN+rVV10, touch or overlap only slightly, and that functional can close a real gap."]}, "run_times": {"this_property": ["Our DFT code, r²SCAN+rVV10 single point with Bader charges (14 atoms, 324 k-points): 13 s on 16 vCPUs (AMD EPYC)."]}}